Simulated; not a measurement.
{"formula": "LiNbO3", "space_group": "R3c", "property": "Bader charges", "method": {"name": "r²SCAN, with Bader's analysis of the density", "program": "our DFT code", "known_error": "In our tests on over 100 crystals, our DFT code's and VASP's mean charges of an element differed by 0.01 e in the median, and by about 0.3 e at most, in perchlorates, where our DFT code's match a calculation with all the electrons."}, "notes": ["A Bader charge is not an oxidation state: in a salt it's usually smaller, and in an alloy it also counts how the atoms share the space.", "Our own script averages the atoms' charges, and gives any maximum of the density on a bond between two like atoms of a non-metal or metalloid to those atoms.", "The remaining notes are on the crystal's structure and ground state.", "In a wide-gap oxide of Ti, V, Nb, Ta, Mo or W, the gap in r²SCAN is typically 0 to 15% below the measured edge of absorption, by our tests."], "structure": {"cell": {"a": 5.138, "c": 13.885}, "sites": [["Li", "6a", 0, 0, 0], ["Nb", "6a", 0, 0, 0.218], ["O", "18b", 0.0448, 0.3436, 0.281]], "relaxed_in": "r²SCAN", "starting_structure": "a measured one from the Crystallography Open Database"}, "values": {"mean_charges_e": {"Li": 0.91, "Nb": 2.87, "O": -1.26}, "mean_basin_volumes_Å3": {"Li": 3.0, "Nb": 9.1, "O": 13.6}}, "ground_state": {"method": "r²SCAN", "program": "our DFT code", "energy_above_hull_meV_per_atom": 0, "magnetic_order": "none"}, "run_times": {"this_property": ["Our DFT code, r²SCAN single point with Bader charges (10 atoms, 432 k-points): 17 s on 4 vCPUs (AMD EPYC)."]}}